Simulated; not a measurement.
{"formula": "Mg4Au3Ge", "space_group": "P4/mmm", "property": "plasma frequency and Fermi velocity", "method": {"name": "r²SCAN", "program": "The DFT code and BoltzTraP2 26.3.1", "known_error": "In our tests on 28 metals, its plasma frequencies missed the measured ones by 13% in the median and were mostly too high, most of all in the magnets Fe and FeSn, at 1.7 and 2.6 times the measured."}, "notes": ["BoltzTraP2 interpolated the bands from 2310 irreducible k-points. The sums over the Fermi surface are at 300 K, without spin–orbit coupling. The plasma frequency is Drude's, unscreened. All electrons are taken to have one mean free path λ, which isn't calculated. Correlations that make electrons heavier are left out."], "structure": {"cell": {"a": 3.239, "c": 13.634}, "sites": [["Mg", "2g", 0, 0, 0.1218], ["Mg", "2g", 0, 0, 0.3649], ["Au", "1c", 0.5, 0.5, 0], ["Au", "2h", 0.5, 0.5, 0.2431], ["Ge", "1d", 0.5, 0.5, 0.5]], "relaxed_in": "r²SCAN", "starting_structure": "a calculated one from the Alexandria database"}, "values": {"plasma_frequency_eV": 8.13, "rms_fermi_velocity_1e5_m_per_s": 12.5, "resistivity_times_mean_free_path_1e-16_ohm_m2": 9.77, "lowest_plasma_frequency_eV": 7.18, "highest_plasma_frequency_eV": 8.57, "resistivity_times_mean_free_path_along_best_axis_1e-16_ohm_m2": 9.0, "resistivity_times_mean_free_path_along_worst_axis_1e-16_ohm_m2": 11.8}, "ground_state": {"method": "r²SCAN", "program": "dft", "energy_above_hull_meV_per_atom": 58, "magnetic_order": "none"}, "notes_on_the_results": {"notes": ["The plasma frequency is 8.57 eV in the ab plane and 7.18 along c, with a root mean square of 8.13. On their own k-mesh, these sums have 0.29 states per eV and atom at the Fermi level.", "The resistivity times λ is 9.00 × 10⁻¹⁶ Ω m² in the ab plane and 11.8 along c, with a harmonic mean of 9.77."]}, "run_times": {"this_property": ["r²SCAN single point with band energies, 2 runs (8 atoms, 288 k-points): 20 s (bands at 156 k-points) and 21 s (bands at 70 k-points) on 4 vCPUs.", "r²SCAN single point with band energies, 8 runs (8 atoms, 288 k-points): from 8 s (bands at 360 k-points) to 21 s (bands at 1,155 k-points) on 16 vCPUs (AMD EPYC), summing to 1.9 min.", "BoltzTraP2, band interpolation and Boltzmann transport, 5 runs (8 atoms, 5 bands): from 11 s (360 irreducible k-points) to 57 s (2,310 irreducible k-points) on 4 vCPUs (AMD EPYC), summing to 1.9 min.", "Together these used 41 vCPU-minutes."]}}